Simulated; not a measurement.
{"material": "amorphous SiO₂/largely crystalline HfO₂ with an oxide layer of 75% Mo and 25% Gd", "family": "dipole layers between amorphous silica and largely crystalline hafnia", "design": {"dopant": "Mo", "codopant": "Gd", "share": 25}, "added_cations_1e14_per_cm2": {"Gd": 1.81, "Mo": 5.44}, "method": "Learned potentials made this structure. NEP89 quenched the two films, and PET-MAD relaxed them, and then, with every mass set to 25 u, melted the middle of the stack at 5000 K, held it at 3200 K for 4.5 ps, cooled it to 1400 K in 9 ps and then to 100 K, and relaxed it. r²SCAN in VASP at 420 eV (PAW, Γ point, dipole correction) then relaxed it for up to 12 steps, towards 0.12 eV/Å. Atoms tagged 0 stayed where the potentials put them, and those tagged 2 moved as one body. A threshold shift is the vacuum step of a blank, which is the same stack with a layer of HfO₂, less this stack's. The learned potential is poor for open 4f shells, so it melted Y in place of Gd, and only the DFT relaxation tells the two apart. There Gd is trivalent, with its 4f electrons held in the core, so their levels are left out of the gap. Our DFT code has no PAW file of Eu, Gd or Yb with 4f in the core, so VASP calculated these cells. The undoped ones are our DFT code's.", "check_against_measurements": "This method missed its check: for six elements, differences between mean shifts were 0.32 V off, where 0.25 was allowed and predicting no change gives 0.44. That supports a large change's direction, and not its size. The other quantities are unchecked. Measured with Gd alone, in other stacks: about −0.35 V from a cap of unknown dose, though +0.11 V without the gate's silicon overlayer (Caraveo-Frescas et al., Applied Physics Letters, 2012). No measured shift was compared for Mo.", "limits": "There is no silicon channel, gate metal or fixed charge, and the layer was put at the interface by hand. The potentials have no explicit long-range electrostatics. PET-MAD's energies favour large dipoles more than r²SCAN's do, so it probably exaggerates differences between layers. The slab's free faces can set its gap. The melt's height is fixed by an assumed volume for each oxide, which the added thickness mostly repeats.", "note": "This is one small glass. Its step scatters from glass to glass by 0.6 to 1.2 V, depending on the layer, so only the mean of many is a prediction. A state's shares are of its weight inside VASP's PAW spheres, and another division would give other shares.", "zero_of_the_shifts": "The blank only adds HfO₂ to HfO₂, which should shift nothing, yet its vacuum step lies 0.26 ± 0.05 V from that of the stack with no layer, for an unknown cause. So the zero of these shifts is unsure by about that much, and those from the blank were mostly more negative than the measured ones.", "threshold_shift_of_all_cells_V": {"mean": -0.372, "standard_error": 0.076, "cells": 127, "mean_from_the_stack_with_no_layer": -0.111}, "r2SCAN": {"vacuum_step_hafnia_less_silica_eV": -1.248, "slab_gap_eV": 2.995, "highest_filled_state_shares": {"O": 0.95, "Si": 0.0, "Hf": 0.05, "Mo": 0.0, "Gd": 0.0}, "lowest_empty_state_shares": {"O": 0.25, "Si": 0.0, "Hf": 0.05, "Mo": 0.7, "Gd": 0.0}, "threshold_shift_V": -0.369, "largest_force_left_eV_per_angstrom": 0.248, "dopants": {"Gd": {"effective_coordination_number": 6.0, "oxygen_bond_angstrom": 2.304, "share_of_its_oxygens_on_Si": 0.29, "share_of_its_oxygens_on_Hf": 0.43}, "Mo": {"effective_coordination_number": 3.78, "oxygen_bond_angstrom": 1.775, "share_of_its_oxygens_on_Si": 0.21, "share_of_its_oxygens_on_Hf": 0.38}}, "Si_O_Si_bridges": 44, "oxygens_on_one_Si": 8, "O_O_bonds": 0}, "structure_from_the_learned_potentials": {"cell_angstrom": [10.5, 10.5, 30.0], "elements": "O O O O Si O Si O O O O O Si O O Si Si Si O Si Si O O O Si O Si O O Si O O O Si O O O O O Si Si O O Si O O O O O Si Si O O O O O O Si Si O Si O O O Si Si O O Si O O Si O O Hf Hf O O O O O O O O O Hf Hf O Hf O Hf Hf Hf Hf O O Hf O Hf O O O O O O O O Hf Hf O Hf Hf Hf O O O Hf O O O O O O Hf O Hf O O O O O O Hf Hf O O O Hf O O O O Hf Hf O O O O Mo O O O Mo O O Mo O Mo O Gd Mo O O O O O O O Mo O O Gd O", "tags": "10110000110111101011100100001110110111110001000101110100000011100101001011211212112221121211122221221211121222221122222121121111121221211112221211111111111111111111111111111", "positions_angstrom": [[3.923, 8.96, 9.291], [8.443, 6.073, 7.626], [7.384, 7.24, 11.932], [5.118, 9.778, 11.588], [9.724, 2.888, 8.107], [2.887, 0.908, 7.811], [4.263, 3.494, 6.779], [10.034, 6.24, 5.616], [0.796, 8.872, 9.96], [0.556, 0.47, 11.363], [4.219, 4.968, 6.112], [1.507, 4.668, 13.352], [3.259, 1.887, 9.073], [5.543, 7.214, 9.922], [0.713, 7.306, 15.055], [7.697, 0.242, 5.637], [0.455, 1.92, 10.636], [8.454, 5.959, 5.992], [6.375, 2.801, 11.559], [0.737, 3.275, 13.386], [5.872, 6.912, 11.465], [3.634, 6.554, 7.974], [2.22, 6.694, 5.81], [9.721, 1.983, 9.522], [1.938, 1.7, 6.725], [7.77, 4.581, 5.402], [6.352, 8.117, 5.896], [4.83, 7.526, 5.752], [9.199, 6.346, 10.271], [4.971, 10.03, 9.977], [8.184, 4.709, 12.045], [3.028, 2.708, 6.023], [8.903, 8.88, 8.855], [8.778, 5.367, 9.043], [8.655, 2.882, 6.919], [7.458, 4.488, 9.574], [4.699, 4.087, 13.771], [5.706, 5.268, 11.533], [1.914, 2.178, 9.94], [6.955, 4.246, 11.109], [7.491, 9.409, 8.28], [9.236, 10.458, 5.193], [0.541, 7.594, 7.71], [1.04, 9.442, 11.463], [6.641, 9.567, 5.164], [3.904, 3.24, 8.371], [10.012, 4.357, 8.742], [6.492, 9.954, 9.438], [6.643, 8.289, 7.479], [3.936, 7.294, 9.414], [8.694, 6.239, 11.827], [2.599, 9.206, 11.841], [7.672, 0.173, 7.271], [0.232, 8.754, 12.673], [0.144, 10.117, 7.478], [0.609, 8.67, 5.309], [5.844, 3.1, 6.608], [0.024, 8.908, 8.558], [0.727, 7.261, 6.11], [7.322, 1.73, 5.084], [10.174, 7.799, 13.859], [0.178, 2.934, 11.877], [3.077, 6.592, 10.569], [1.306, 0.767, 5.553], [0.179, 10.134, 5.848], [4.052, 9.051, 12.561], [0.671, 2.4, 7.526], [9.765, 6.49, 12.973], [3.73, 6.478, 6.376], [7.495, 7.1, 5.35], [4.378, 1.053, 9.896], [7.357, 3.101, 5.991], [7.667, 7.089, 19.25], [2.268, 5.556, 20.534], [7.416, 7.137, 24.487], [1.111, 3.642, 20.748], [2.836, 8.497, 16.834], [8.563, 1.888, 24.915], [3.169, 1.0, 16.129], [8.89, 3.639, 23.102], [7.551, 2.025, 20.683], [10.286, 8.874, 21.266], [3.313, 5.384, 24.913], [0.916, 3.635, 22.91], [0.876, 8.887, 24.868], [1.186, 0.074, 20.736], [9.144, 1.806, 19.437], [8.565, 8.886, 24.916], [8.953, 5.466, 19.569], [6.164, 3.64, 22.903], [6.362, 0.16, 20.804], [3.644, 1.904, 19.715], [1.071, 7.144, 20.863], [7.416, 3.637, 24.489], [3.319, 8.891, 24.912], [6.123, 8.889, 24.857], [4.755, 8.89, 23.382], [3.375, 6.532, 14.845], [10.007, 8.888, 23.393], [3.318, 1.888, 24.911], [2.435, 3.474, 19.182], [3.635, 3.637, 23.094], [8.848, 8.372, 14.543], [2.285, 1.892, 21.187], [7.349, 4.275, 18.744], [3.639, 7.138, 23.102], [1.253, 10.104, 14.879], [4.755, 1.889, 23.382], [7.418, 0.136, 24.489], [0.874, 1.889, 24.87], [10.006, 1.888, 23.394], [2.168, 3.636, 24.492], [9.023, 8.764, 19.451], [8.932, 8.715, 17.456], [8.888, 7.141, 23.097], [6.118, 5.388, 24.859], [2.168, 7.137, 24.493], [6.165, 7.136, 22.901], [0.917, 7.14, 22.908], [7.446, 0.11, 15.968], [3.638, 0.14, 23.095], [5.003, 5.383, 21.196], [5.032, 1.858, 21.303], [2.173, 0.137, 24.494], [4.723, 7.018, 19.259], [6.204, 7.153, 20.716], [7.55, 9.019, 20.823], [10.301, 1.858, 21.182], [5.566, 1.817, 17.102], [0.871, 5.392, 24.861], [0.996, 3.562, 16.773], [8.561, 5.39, 24.912], [4.752, 5.387, 23.384], [3.753, 5.188, 19.14], [6.122, 1.89, 24.856], [5.065, 8.941, 21.181], [10.277, 5.368, 21.269], [6.343, 3.727, 20.796], [5.031, 4.961, 17.299], [8.891, 0.137, 23.103], [0.917, 0.136, 22.913], [6.166, 0.137, 22.902], [7.677, 8.491, 16.099], [10.002, 5.391, 23.388], [5.105, 0.339, 19.212], [4.731, 7.496, 12.54], [1.742, 2.06, 13.86], [4.227, 1.37, 13.274], [4.743, 2.864, 12.556], [7.572, 5.338, 21.056], [3.51, 3.508, 11.516], [4.917, 3.545, 19.399], [2.629, 0.548, 14.599], [10.047, 3.659, 19.402], [7.134, 3.794, 15.84], [6.43, 0.392, 17.402], [9.992, 3.343, 14.517], [2.28, 7.029, 16.08], [10.178, 0.064, 19.348], [3.809, 9.047, 18.904], [9.872, 3.546, 16.389], [9.168, 2.182, 17.334], [5.727, 9.208, 17.225], [2.415, 5.934, 17.485], [9.194, 5.056, 17.137], [7.644, 0.321, 18.852], [2.478, 0.354, 19.166], [2.233, 8.697, 20.465], [6.763, 4.935, 17.041], [10.263, 7.093, 19.324], [7.025, 6.592, 16.333], [3.2, 5.568, 12.514], [3.834, 9.54, 14.07]]}, "structure_after_r2SCAN": {"cell_angstrom": [10.5, 10.5, 30.0], "elements": "O O O O Si O Si O O O O O Si O O Si Si Si O Si Si O O O Si O Si O O Si O O O Si O O O O O Si Si O O Si O O O O O Si Si O O O O O O Si Si O Si O O O Si Si O O Si O O Si O O Hf Hf O O O O O O O O O Hf Hf O Hf O Hf Hf Hf Hf O O Hf O Hf O O O O O O O O Hf Hf O Hf Hf Hf O O O Hf O O O O O O Hf O Hf O O O O O O Hf Hf O O O Hf O O O O Hf Hf O O O O Mo O O O Mo O O Mo O Mo O Gd Mo O O O O O O O Mo O O Gd O", "tags": "10110000110111101011100100001110110111110001000101110100000011100101001011211212112221121211122221221211121222221122222121121111121221211112221211111111111111111111111111111", "positions_angstrom": [[3.97, 9.032, 9.223], [8.443, 6.073, 7.626], [7.359, 7.269, 11.848], [5.205, 9.812, 11.548], [9.724, 2.888, 8.107], [2.887, 0.908, 7.811], [4.263, 3.494, 6.779], [10.034, 6.24, 5.616], [0.888, 8.956, 9.888], [0.483, 0.466, 11.39], [4.219, 4.968, 6.112], [1.428, 4.772, 13.228], [3.258, 1.886, 9.067], [5.53, 7.243, 9.864], [0.523, 7.423, 15.011], [7.697, 0.242, 5.637], [0.423, 1.885, 10.593], [8.454, 5.959, 5.992], [6.305, 2.821, 11.439], [0.675, 3.374, 13.232], [5.847, 6.955, 11.408], [3.634, 6.554, 7.974], [2.22, 6.694, 5.81], [9.696, 1.944, 9.482], [1.938, 1.7, 6.725], [7.77, 4.581, 5.402], [6.352, 8.117, 5.896], [4.83, 7.526, 5.752], [9.215, 6.336, 10.272], [5.01, 10.08, 9.951], [8.109, 4.72, 12.017], [3.028, 2.708, 6.023], [8.906, 8.87, 8.858], [8.783, 5.372, 9.036], [8.655, 2.882, 6.919], [7.442, 4.512, 9.534], [4.621, 4.072, 13.646], [5.659, 5.31, 11.468], [1.902, 2.087, 9.93], [6.902, 4.272, 11.053], [7.491, 9.409, 8.28], [9.236, 10.458, 5.193], [0.541, 7.594, 7.71], [1.112, 9.482, 11.398], [6.641, 9.567, 5.164], [3.904, 3.24, 8.371], [10.012, 4.357, 8.742], [6.527, 9.999, 9.426], [6.643, 8.289, 7.479], [3.935, 7.372, 9.36], [8.644, 6.24, 11.805], [2.682, 9.416, 11.775], [7.672, 0.173, 7.271], [0.418, 8.56, 12.5], [0.144, 10.117, 7.478], [0.609, 8.67, 5.309], [5.844, 3.1, 6.608], [0.024, 8.908, 8.558], [0.727, 7.261, 6.11], [7.322, 1.73, 5.084], [10.106, 7.887, 13.718], [0.155, 2.991, 11.736], [3.027, 6.756, 10.517], [1.306, 0.767, 5.553], [0.179, 10.134, 5.848], [4.107, 9.141, 12.52], [0.671, 2.4, 7.526], [9.631, 6.503, 13.011], [3.73, 6.478, 6.376], [7.495, 7.1, 5.35], [4.404, 1.098, 9.894], [7.357, 3.101, 5.991], [7.697, 7.376, 18.761], [2.291, 5.835, 20.128], [7.437, 7.437, 23.962], [1.126, 3.944, 20.256], [2.762, 8.713, 16.489], [8.585, 2.187, 24.39], [3.113, 1.049, 15.998], [8.911, 3.938, 22.577], [7.559, 2.329, 20.231], [10.291, 9.153, 20.759], [3.335, 5.684, 24.387], [0.937, 3.934, 22.384], [0.898, 9.186, 24.342], [1.189, 0.362, 20.242], [9.142, 2.09, 18.993], [8.586, 9.185, 24.39], [8.974, 5.765, 19.08], [6.186, 3.939, 22.377], [6.361, 0.478, 20.293], [3.634, 2.207, 19.245], [1.09, 7.435, 20.352], [7.437, 3.937, 23.963], [3.341, 9.191, 24.386], [6.145, 9.188, 24.331], [4.777, 9.189, 22.856], [3.233, 6.702, 14.574], [10.029, 9.188, 22.868], [3.34, 2.188, 24.386], [2.455, 3.784, 18.729], [3.656, 3.937, 22.569], [8.818, 8.717, 14.155], [2.273, 2.197, 20.702], [7.321, 4.58, 18.317], [3.661, 7.438, 22.577], [1.259, 10.135, 14.602], [4.776, 2.189, 22.856], [7.44, 0.436, 23.963], [0.896, 2.189, 24.344], [10.028, 2.188, 22.869], [2.19, 3.936, 23.966], [9.043, 9.053, 18.953], [8.868, 9.069, 16.987], [8.909, 7.44, 22.571], [6.14, 5.688, 24.334], [2.19, 7.437, 23.967], [6.187, 7.436, 22.375], [0.939, 7.44, 22.383], [7.393, 0.459, 15.464], [3.66, 0.44, 22.57], [5.021, 5.667, 20.69], [5.034, 2.131, 20.805], [2.195, 0.437, 23.968], [4.784, 7.299, 18.8], [6.253, 7.464, 20.216], [7.552, 9.336, 20.287], [10.309, 2.153, 20.694], [5.557, 2.193, 16.588], [0.892, 5.692, 24.335], [0.952, 3.892, 16.32], [8.583, 5.69, 24.386], [4.774, 5.687, 22.858], [3.815, 5.474, 18.781], [6.144, 2.19, 24.33], [5.086, 9.263, 20.655], [10.292, 5.68, 20.755], [6.381, 4.03, 20.296], [5.052, 5.289, 16.886], [8.913, 0.437, 22.577], [0.939, 0.436, 22.387], [6.188, 0.436, 22.377], [7.586, 8.858, 15.664], [10.024, 5.69, 22.862], [5.119, 0.704, 18.697], [4.735, 7.568, 12.482], [1.645, 2.181, 13.802], [4.041, 1.393, 13.023], [4.647, 2.903, 12.383], [7.59, 5.651, 20.572], [3.457, 3.609, 11.332], [4.932, 3.814, 18.941], [2.606, 0.658, 14.433], [10.051, 3.947, 18.925], [7.166, 4.17, 15.385], [6.42, 0.773, 16.926], [9.825, 3.505, 14.215], [2.178, 7.212, 15.847], [10.171, 0.361, 18.87], [3.858, 9.349, 18.444], [9.797, 3.87, 16.04], [9.12, 2.465, 16.928], [5.748, 9.544, 16.773], [2.383, 6.17, 17.264], [9.133, 5.414, 16.779], [7.633, 0.674, 18.376], [2.479, 0.649, 18.723], [2.235, 8.992, 20.0], [6.783, 5.294, 16.607], [10.281, 7.391, 18.81], [7.004, 6.935, 15.839], [3.138, 5.664, 12.409], [3.905, 9.652, 14.02]]}, "run_times": ["melt and quench of 2 cells with the learned potential PET-MAD, 64 runs (173 atoms): 2,677 to 6,083 s each on 4 vCPUs (AMD EPYC, Intel Xeon).", "r²SCAN relaxation in VASP, 128 runs (173 atoms): 1,698 to 10,120 s each on 16 vCPUs (AMD EPYC, Intel Xeon).", "HSE06 single point in VASP, 4 runs (173 atoms): 1,449 to 2,208 s each on 16 vCPUs (AMD EPYC, Intel Xeon)."]}